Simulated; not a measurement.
{"formula": "Bi12SiO20", "space_group": "I23", "property": "the elastic constants, and the bulk, shear and Young's moduli, in HSE06+D3", "method": {"name": "small strains in HSE06, starting from the crystal as relaxed in HSE06+D3", "program": "dft", "run_in": "HSE06+D3", "as_run": ["The DFT code strained the relaxed crystal in HSE06+D3. Its stresses are corrected for a coarse k-mesh by runs of r²SCAN+rVV10."], "in_general": "The crystal is relaxed in HSE06, with D3 dispersion if its ground state is in HSE06+D3 or has layers, chains or molecules, and strained slightly along each independent direction, in its magnetic order. Each cell's atoms are relaxed on a coarse k-mesh, and r²SCAN's change of stress on a fine one corrects for that, except in magnetic, correlated or nearly gapless insulators. The moduli are Hill's means at 0 K. The DFT code relaxes the crystal and each strained cell's atoms, and gives the stresses. Our own scripts combine them and fit the constants."}, "notes": ["The DFT code strained the relaxed crystal in HSE06+D3. Its stresses are corrected for a coarse k-mesh by runs of r²SCAN+rVV10."], "structure": {"cell": {"a": 9.992}, "sites": [["Bi", "24f", 0.0153, 0.1741, 0.3186], ["Si", "2a", 0, 0, 0], ["O", "8c", 0.1962, 0.1962, 0.1962], ["O", "8c", 0.4051, 0.4051, 0.4051], ["O", "24f", 0.0143, 0.3657, 0.7525]], "relaxed_in": "HSE06+D3", "starting_structure": "a measured one from the Crystallography Open Database"}, "values": {"bulk_modulus_in_HSE06+D3_in_GPa": 71, "shear_modulus_in_HSE06+D3_in_GPa": 38, "Young's_modulus_in_HSE06+D3_in_GPa": 97}, "notes_on_the_results": {"notes": ["Elastic constants in GPa (atoms relaxed under strains of about 1%): C₁₁ = 148, C₁₂ = 32.3, C₄₄ = 28.9.", "A polycrystal, by Hill's mean: bulk modulus 70.7 GPa, shear modulus 38.3 GPa, Young's modulus 97.3 GPa, Poisson's ratio 0.27.", "Held at HSE06+D3's lattice and not its own, and with its atoms relaxed, r²SCAN+rVV10 gives a bulk modulus of 79.8 GPa and a shear modulus of 39.9 GPa."]}, "run_times": {"this_calculation": ["r²SCAN+rVV10 relaxation in a fixed cell for the elastic constants, 3 runs (33 atoms, 32 k-points): from 1.8 min (6 steps) to 5.9 min (9 steps) on 16 vCPUs (Intel Xeon), summing to 11 min.", "HSE06+D3 relaxation in a fixed cell for the elastic constants, 2 runs (33 atoms, 2×2×2 k-mesh): 4.4 min (6 steps) and 22 min (7 steps) on 16 vCPUs (AMD EPYC).", "r²SCAN+rVV10 single point for the elastic constants, 2 runs (33 atoms, 2×2×2 k-mesh): 26 to 51 s each on 4 vCPUs.", "r²SCAN+rVV10 single point for the elastic constants, 2 runs (33 atoms, 32 k-points): 21 to 43 s each on 16 vCPUs.", "Together these used 10 vCPU-hours."]}}